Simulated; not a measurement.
{"formula": "IrF4", "space_group": "Cmce", "property": "band gap", "method": {"name": "HSE06, without phonons or spin–orbit coupling", "program": "The DFT code (and the DFT code for the ground state's spin–orbit coupling)", "known_error": "In our one test on a magnet of a 4d or 5d metal HSE06's gap was about 2 eV wider than the measured one, and in 44 magnetic insulators of 3d metals it missed by 0.7 eV on average."}, "notes": ["The least direct gap is taken within one spin.", "HSE06's band edges were sought on its k-mesh, at points where the ground state's bands lie at or near their edges, and where its own levels pointed to a narrower gap. So a place that symmetry doesn't fix is usually taken from those bands, and is only rough.", "HSE06 with spin–orbit coupling isn't set up here for magnets.", "Spin–orbit coupling, which is left out, may change this gap.", "An atomic sphere holds only a third to three quarters of a 4d or 5d ion's spin.", "Coordinates of k are in the reciprocal axes of the conventional cell.", "The remaining notes are on the crystal's structure and ground state.", "The magnetic orders were compared without spin–orbit coupling, which is strong on Ir, and can change which is lowest.", "r²SCAN+rVV10 can choose the wrong magnetic order, or give one to a crystal that really has none."], "caution": "The crystal's structure or ground state is in some doubt; see the notes after the results.", "structure": {"cell": {"a": 5.484, "b": 9.45, "c": 4.682}, "sites": [["Ir", "4a", 0, 0, 0], ["F", "8e", 0.25, 0.0882, 0.25], ["F", "8f", 0, 0.1559, 0.7499]], "relaxed_in": "r²SCAN+rVV10", "starting_structure": "a calculated one from the Alexandria database"}, "values": {"band_gap_eV": 1.73, "gap_type": "indirect", "valence_top_at": "near k = (0.44, 0.32, 0)", "conduction_bottom_at": "Γ", "least_direct_gap_eV": 1.82, "least_direct_gap_at": "Γ", "band_gap_with_spin_orbit_eV": null, "sizes_of_the_largest_moments_within_atomic_spheres_μB": {"Ir": 0.47, "F": 0.13}}, "ground_state": {"method": "r²SCAN+rVV10", "program": "The DFT code, and the DFT code for spin–orbit coupling, in r²SCAN's locally collinear form", "energy_above_hull_meV_per_atom": 43, "band_gap_eV": 0.26, "band_gap_with_spin_orbit_eV": 0.47, "magnetic_order": "ferromagnetic", "kind_of_order_is_decided_in_this_method": false}, "notes_on_the_results": {"notes": ["Both edges belong to the minority spin.", "The remaining notes are on the crystal's structure and ground state.", "The crystal lies 43 meV per atom above another structure of this formula, one from the Materials Project in space group Fdd2.", "The magnetic order is undecided, since an order that lay near or below parallel spins in rougher runs has no final run on this structure.", "A distortion to a lower symmetry strains the crystal by up to 0.4% and shifts atoms by up to 0.09 Å, which is averaged out in the structure that is given.", "Spin–orbit coupling takes the ground state's largest spin moment from 0.45 to 0.14 μB.", "The two runs' gaps are 0.49 eV with the coupling and 0.29 eV without it, and the gap that is given adds that change to the ground state's own. With the coupling, single spins ended up to 29° from their starting order and axis, so its changes include that.", "With spin–orbit coupling, Ir's spin density can point many ways within each atom, and r²SCAN has no unique form for that. The run with it takes the locally collinear form, which follows the spin's direction at each point. The gap and Ir's spin can depend strongly on that choice, and on the code. The projected form, which is the DFT code's default and takes only the spin along one axis, tends to give narrower gaps, and the multicollinear form wider ones. None is known to be the most accurate."]}, "run_times": {"this_property": ["HSE06 single point with band energies, 2 runs (10 atoms, 64 k-points, spin-polarised): 44 s (bands at 8 k-points) and 69 s (bands at 4 k-points) on 16 vCPUs."]}}